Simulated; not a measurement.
{"film": "amorphous InGaZnO₄ of low density (5.24 g/cm³)", "defect": "one added H", "method": "Plane-wave PAW DFT in VASP 6.6.1, with the potentials In_d, Ga_d_GW, Zn, O and H, at 450 eV, in a periodic amorphous cell of about 72 metal atoms, made self-consistent at the one k-point (¼, ¼, ¼). Each run begins with a rough one in PBEsol, which in a charged cell gives a BRMIX warning, as it starts from neutral atoms. Every run is a single point at a structure that r²SCAN relaxed in our DFT code, in a cell that a learned potential had quenched. A defect's structure is a minimum from a search about one site. It needn't be the lowest there, nor its charge the stable one. The cell has one defect for about 100 O, and a uniform background cancels any charge. Its O are matched to the perfect film's by the least movement, which also names any vacant site, and a distance from the defect is from the nearest of that site and its H. r²SCAN and LAK are meta-GGAs, and HSE06 is a screened hybrid. A shift is a core electron's binding energy, as XPS sees it, less its element's mean in the perfect cell. An initial-state shift has no hole, and is that of the depth of r²SCAN's 1s level, for the metals too. A shift with the hole comes from the cost in total energy of taking an electron from one atom's O 1s, In 3d, Ga 2p or Zn 2p shell and out of the cell, while the valence electrons relax, without spin, and the atoms and the other core electrons are held. That cost less the 1s level's depth is set against its mean over eight O, or two atoms of that metal, drawn at random from the perfect cell, and the difference is added to the initial-state shift. A defect's cell is aligned with the perfect one on the levels of the half of the atoms that lie furthest from the defect. The atoms described are any hydroxyl's O, the nearest metal to any H on metal and, where electrons are trapped, the nearby metal or pair of metals whose spheres gain most s electrons in r²SCAN. Beside an H, those must also match the metals that hold the electrons in our DFT code. If that leaves no O or no metal, the most changed one is added, which is that within 4 Å whose 1s level the defect moves most, up or down. In, Ga and Zn count as bonded to O within 2.65, 2.35 and 2.5 Å, and to H within 2.45, 2.2 and 2.25, and H to O within 1.3.", "film's_making": "The film is modelled by 8 cubic, periodic and stoichiometric cells of 168 atoms, with no surface and no hydrogen of their own. A learned potential cooled each from a melt, at 10 K/ps from 1,900 to 700 K, in a swollen box that it then released, which left it less dense, with wider voids. r²SCAN relaxed the cells to zero pressure, though a cube keeps a shear stress of about 1 GPa, and aged them: it put a vacancy (neutral, and +2) or a proton at each O, or a hydride beside each metal atom, relaxed, undid that and relaxed again, and kept any form that was over 0.04 eV lower with no O–O or metal–metal bond. A wider search can still find lower ones. A sputtered or ALD film isn't made so, and its structure may differ.", "known_errors": "An initial-state shift can have the wrong sign beside a defect: in our first 450 or so defects, r²SCAN's hole added 0.4 to 1.0 eV at a hydroxyl, and took 0.3 to 1.0 eV from a metal with trapped electrons, 0.2 ± 0.1 from a hydride's metal and 0.1 ± 0.2 from an O beside a vacancy. Beside a charged defect that was alone, with no free carriers, the shifts would be roughly 0.2 eV higher for each positive charge and lower for each negative one, which can be 100% of them, and that isn't added. The few drawn atoms leave the zero of the shifts with a hole unsure by about 0.04 eV, or 8% of a shift of 0.5 eV. In five defects' cells, a cutoff of 600 eV or four k-points moved r²SCAN's shifts by at most 0.01 eV, or 2% of their mean size. Between gases, such shifts were within about 5% of those of PySCF with all electrons, though each metal had only two or three gases. No larger cell was tried, and no second code has repeated a film.", "lab_check": "Against hydroxyls' measured O 1s shifts in eight crystalline hydroxides and oxyhydroxides, r²SCAN's were 14% (0.16 eV) off on average, mostly too small, which passes our bar of 25%. LAK's and HSE06's were 12% off. In amorphous InGaZnO₄, ZnGa₂O₄ and ZnAl₂O₄, seven separations of O 1s from a metal's line, less the same in that metal's own oxide, were 92% (0.23 eV) off in r²SCAN, which misses that bar, though the sources themselves scatter by 0.1 to 0.3 eV. The shifts of metal–metal bonds in GaSe and InSe had the right sign and were 33% too small, but are too few for a test. No shift at a vacancy or a hydride was checked.", "series": "XPS shifts: added H atoms in amorphous InGaZnO₄ of low density (5.24 g/cm³)", "cell": {"name": "cell 3, site 144", "atoms_with_no_defect": "In24 Ga24 Zn24 O96", "side_Å": 13.47, "film's_density_g/cm³": 5.24}, "charge": "−1", "hydrogen_is": "H on metal", "atoms_within_4_Å_of_the_defect_or_described_below,_by_their_numbers_in_this_cell,_xyz_in_Å": "H 168: 0.00 0.00 0.00; In 19: 0.81 1.39 0.66; O 103: 2.10 1.58 -1.07; O 106: 1.30 -2.11 1.58; O 144: -0.95 2.53 1.26; O 148: 0.91 0.61 2.85; O 76: 0.57 -0.92 -2.90; Ga 27: 1.60 0.60 -2.62; O 88: -2.88 -0.50 -1.69; Ga 33: 0.15 -2.61 -2.30; Zn 54: -2.53 2.64 0.17; Ga 36: 1.62 -1.27 3.08; O 112: 0.97 -3.49 -0.95; O 125: -1.34 1.11 -3.46; O 163: 1.56 3.40 1.04; Zn 66: -3.87 -0.67 -0.05; Ga 28: 2.03 -3.35 0.54", "about_this_form": ["This form came from a search for H on metal, which usually isn't the lowest at this charge: in r²SCAN a hydroxyl beside a metal–metal bond is often lower."], "atoms": [{"line": "O 1s of atom 144", "is": "the most changed O within 4 Å", "neighbours_(and_how_many_O_each_metal_has)": "Zn at 1.92 Å (3 O), Zn at 2.07 Å (5 O), In at 2.15 Å (5 O), In at 2.18 Å (4 O)", "from_the_defect_Å": 2.98, "in_the_perfect_film": "Zn at 1.96 Å (3 O), In at 2.12 Å (4 O), In at 2.18 Å (5 O), Zn at 2.22 Å (5 O)", "moved_from_there_Å": 0.18, "initial-state_shift_in_r²SCAN_eV": 0.49, "of_which_the_change_from_the_perfect_film_eV": -0.45, "shift_with_the_hole_eV": {"r²SCAN": 0.24, "LAK": 0.22, "HSE06": 0.26}}, {"line": "In 3d of atom 19", "is": "the nearest metal to an H on metal", "neighbours": "O at 2.16, 2.18, 2.19 and 2.33 Å; H at 1.73 Å; nearest metal In at 3.16 Å", "from_the_defect_Å": 1.73, "in_the_perfect_film": "O at 1.99, 2.11, 2.12 and 2.14 Å; nearest metal In at 3.11 Å", "moved_from_there_Å": 0.36, "initial-state_shift_in_r²SCAN_eV": 0.48, "of_which_the_change_from_the_perfect_film_eV": -0.64, "shift_with_the_hole_eV": {"r²SCAN": 0.42, "LAK": 0.41, "HSE06": 0.46}}], "other_atoms_within_4_Å": {"columns": "the atom (and its neighbours), its distance from the defect in Å, its initial-state shift in r²SCAN, and the change in that from the perfect film, in eV", "rows": ["O 103 (In2GaZn, was InGaZn) 2.84 0.36 -0.28", "O 106 (Ga2) 2.94 -0.69 -0.30", "O 148 (In2Ga2) 3.05 0.69 -0.43", "O 76 (InGa2) 3.10 0.49 0.19", "Ga 27 (4 O) 3.13 0.27 0.14", "O 88 (Ga2Zn) 3.38 -0.37 0.12", "Ga 33 (4 O) 3.48 0.02 0.19", "Zn 54 (3 O) 3.66 0.70 -0.10", "Ga 36 (4 O) 3.71 0.10 -0.20", "O 112 (Ga2Zn) 3.75 -0.34 0.03", "O 125 (In2Ga) 3.87 -0.44 0.24", "O 163 (In3Zn) 3.89 0.18 -0.34", "Zn 66 (4 O) 3.93 -0.16 0.00", "Ga 28 (4 O) 3.96 -0.39 -0.05"]}, "initial-state_shifts_in_r²SCAN_of_the_cell's_96_O": {"mean_change_from_the_perfect_film_of_the_9_within_4_Å_eV": -0.14, "greatest_eV": {"here": 0.94, "at_the_same_sites_in_the_perfect_film": 1.15}, "number_over_+0.8_eV": {"here": 3, "at_the_same_sites_in_the_perfect_film": 4}}, "rough_addition_to_the_shifts_beside_the_defect_if_it_were_alone,_with_no_background_or_free_carriers,_as_a_point_charge_in_the_film's_calculated_static_permittivity_eV": -0.25, "mean_seconds_for_one_hole_on_16_vCPUs,_with_the_last_two_starting_from_r²SCAN's_orbitals": {"the start in PBEsol": 315, "r²SCAN": 506, "LAK": 590, "HSE06": 3026}, "run_times": ["r²SCAN ground state, with core levels and field gradients, in VASP, 2 runs (168 to 169 atoms): 713 to 925 s each on 16 vCPUs (AMD EPYC, Intel Xeon).", "single points with a core hole in r²SCAN, then LAK, then HSE06, in VASP, 2 runs (169 atoms): 4,036 to 4,843 s each on 16 vCPUs (AMD EPYC).", "LAK ground state, with core levels and field gradients, in VASP (169 atoms): 799 s on 16 vCPUs (Intel Xeon).", "HSE06 ground state, with core levels and field gradients, in VASP (169 atoms): 2,017 s on 16 vCPUs (Intel Xeon)."]}